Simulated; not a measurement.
{"formula": "SrBi6V4O20", "space_group": "P-1", "property": "vacancy", "of": {"defect": "V vacancy", "site": ["V", "2i", 0.0533, 0.275, 0.7596], "charge": 0}, "method": {"name": "r²SCAN supercell, relaxed in a fixed cell", "program": "dft", "known_error": "In 25 pure metals the vacancy's energy was 0.3 eV from the measured one on average and up to 1.1 eV off, and five vacancies other than O's in compounds with a gap were 0.2 to 1.1 eV too low; no alloy or metallic compound was checked, and of magnetic compounds only two oxides, whose O vacancies were 0.3 and 0.9 eV too high."}, "notes": ["It is in a supercell of 93 atoms that repeats every 10.4 Å.", "In the compound the chemical potential of V is at most its element's, and wherever it is lower, the vacancy costs less by as much.", "Only the neutral defect was calculated, though in a crystal with a gap a charged one may cost less.", "An element's sites are numbered in the order in which the structure lists them.", "The values leave out spin–orbit coupling.", "The remaining notes are on the crystal's structure and ground state.", "With spin–orbit coupling a gap in r²SCAN is usually too narrow, so it needn't be nearer the real one than the gap without."], "caution": "The crystal's structure or ground state is in some doubt; see the notes after the results.", "structure": {"cell": {"a": 7.149, "b": 7.95, "c": 9.384, "alpha": 106.65, "beta": 93.75, "gamma": 112.68}, "sites": [["Sr", "1a", 0, 0, 0], ["Bi", "2i", 0.2008, 0.7104, 0.6705], ["Bi", "2i", 0.3438, 0.1264, 0.519], ["Bi", "2i", 0.4235, 0.7913, 0.0713], ["V", "2i", 0.0533, 0.275, 0.7596], ["V", "2i", 0.3446, 0.3945, 0.2607], ["O", "2i", 0.0529, 0.791, 0.4258], ["O", "2i", 0.1059, 0.2439, 0.2741], ["O", "2i", 0.1296, 0.8314, 0.1447], ["O", "2i", 0.1692, 0.5254, 0.837], ["O", "2i", 0.2318, 0.1804, 0.7575], ["O", "2i", 0.3345, 0.9097, 0.8959], ["O", "2i", 0.3541, 0.3048, 0.0751], ["O", "2i", 0.3745, 0.6313, 0.3143], ["O", "2i", 0.4453, 0.9636, 0.6281], ["O", "2i", 0.4691, 0.6257, 0.6305]], "relaxed_in": "r²SCAN", "starting_structure": "a calculated one from the Materials Project"}, "values": {"formation_energy_with_its_atom_put_in_its_element_eV": 11.63, "the_same_with_no_atom_moved_eV": 16.87, "element_as": "bcc V (space group Im-3m)", "change_of_net_moment_muB": 1.0}, "ground_state": {"method": "r²SCAN", "program": "dft", "energy_above_hull_meV_per_atom": 0, "magnetic_order": "none"}, "notes_on_the_results": {"notes": ["Of the sites that DFT relaxed, the cheapest is V1.", "Relaxing moves the nearest atoms: 4 O by between 1.08 Å inwards and 0.43 Å outwards. That counts only the distance from the site, and the whole move is up to 1.61 Å. The distances that shorten by 0.4 Å or more, to under 3.6 Å, are 1 O–O from 2.70 to 1.34 Å, 1 O–O from 2.84 to 1.34 Å, 1 Bi–O from 3.46 to 2.21 Å, 1 Bi–O from 3.72 to 3.18 Å, 1 O–V from 3.91 to 3.33 Å, 1 Bi–O from 4.60 to 3.31 Å and 7 more, which may include new bonds. One further Bi atom moves by 0.7 Å.", "The crystal's gap in r²SCAN is 3.16 eV, and the vacancy leaves 1.0 empty states in it, about 1.9 eV above the valence band. Its filled levels lie up to about 0.2 eV above the valence band.", "A learned potential (PET-OMat) gave DFT its first guesses. It also pushed the atoms around this vacancy to look for other minima, and the lowest that it reached in that way led DFT to a higher form. 20 further starting structures for DFT had a new bond or two between the vacancy's anions, or one anion moved into the empty site. One of the second kind gave the lowest form. Also relaxed: V1 from a starting structure with bonded anions, 0.12 eV higher (its largest move is O's 1.83 Å, its shortest new contact is O–O at 1.33 Å and its highest filled level lies about 0.4 eV above the valence band); V1 from a starting structure with bonded anions, 0.15 eV higher (its largest move is O's 1.70 Å and its shortest new contact is O–O at 1.32 Å); V1 from a starting structure with bonded anions, 0.18 eV higher (its largest move is O's 1.67 Å and its shortest new contact is O–O at 1.31 Å); V2 from a starting structure with bonded anions, 0.30 eV higher; V1 from a pushed guess, 0.31 eV higher; V2 from a starting structure with bonded anions, 0.34 eV higher; V2 from a pushed guess, 0.36 eV higher; V2 from a starting structure with bonded anions, 0.41 eV higher; V1 from a starting structure with an anion in the empty site, 0.43 eV higher; V2 from a starting structure with bonded anions, 0.46 eV higher; V2 from a starting structure with bonded anions, 0.50 eV higher; V2 from a starting structure with an anion in the empty site, 0.61 eV higher; and 5 more.", "The remaining notes are on the crystal's structure and ground state.", "The ground state's band edges weren't searched for again with spin–orbit coupling, so its gap with that may be too wide.", "Without spin–orbit coupling, a wide gap in r²SCAN of an oxide of Bi is typically within about 10% of the measured edge of absorption."]}, "run_times": {"this_property": ["The learned potential PET-OMat, relaxations of a supercell with a vacancy (92 atoms, 2 defect positions): 3.8 min on 16 vCPUs (AMD EPYC).", "r²SCAN relaxation in a fixed cell, 49 runs (8 k-points): from 43 s (93 atoms, 8 steps) to 8.3 min (92 atoms, spin-polarised, 14 steps) on 16 vCPUs, summing to 1.7 h.", "r²SCAN single point, 56 runs: from 8 s (31 atoms, 24 k-points) to 2.3 min (92 atoms, 8 k-points, spin-polarised) on 16 vCPUs, summing to 43 min.", "Together these used 39 vCPU-hours.", "Its runs, timed or not, include those on the perfect crystal, but not any shared ones behind its element's energy."]}}